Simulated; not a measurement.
{"film": "amorphous SiBCN with 8% H", "gas": "NH₃", "method": "Plane-wave PAW DFT in VASP 6.6.1, at Γ, in fixed periodic cells with one neutral molecule or atom of the gas. The learned potential PET-MAD-S 1.6, with D3, proposed the sites and paths, and chose the optimiser's steps. Any structure here was then relaxed on r²SCAN+rVV10's own forces, with a cutoff of 400 eV and VASP's standard PAW datasets for most non-metals. Those settings also gave the vibrations, and leave multiple bonds such as N₂'s about 1% too long. Energies are single points at those structures, with more accurate datasets and a cutoff of 600 eV, in r²SCAN+rVV10, rev-vdW-DF2, PBE0-D3(BJ) and r²SCAN. The last lacks long-range dispersion, and any of them may prefer another site or path than the first's. Spin is assumed to be absent. Energies have no zero-point or thermal term, unless they say so.", "cells": "The film is modelled by 5 periodic cells, with no surface, which were chosen from 12 for a low energy and a wide gap. Each was built from chosen groups, with no dangling bond, by Wooten, Winer and Weaire's bond switching on our own rough springs, at a chosen 2.3 g/cm³, so its chemistry is assumed, and a deposited film has more defects. The learned potential PET-MAD-S 1.6 then relaxed each, with or without a brief anneal, and kept whichever of 20 or more local disturbances lowered it, and r²SCAN+rVV10 relaxed it to zero stress. Relaxing them broke a few bonds in four of the five, so their gaps may be those of defects. This case tried 5 of them, with their atoms relaxed again in VASP.", "check_against_measurements": "This case has no verdict of its own. r²SCAN+rVV10's medians, with zero-point energy, were compared with measurements by marks that were set beforehand. For He, Ne, H₂, O₂, Ar and N₂ in plain, melt-quenched amorphous SiO₂ they're 0.07 eV from silica glass's heats of solution on average, and five bind too strongly. That passes the mark of 0.1 eV, but is 64% of their mean size, so it shows little more than that they're small. SiO₂ of ordinary density that was built by bond switching does the same.", "known_errors": "These are in r²SCAN+rVV10, with percentages of the values' mean size. A case's cells scatter by 0.12 eV (33%) on average, as a standard deviation, so a median of five is itself rough. In cells of 22 films, nearly all of light elements, eight k-points, relaxing at the final settings, or single points in a second code (our DFT code) each moved the value by at most 0.006 eV (under 2%) on average, as did eight copies of the cell with one molecule, in the learned potential. A harder search from another seed found a site more than 0.05 eV lower in 1 of 30 cells, by 0.38 eV (57% of that one).", "film_alone": {"atoms_in_a_cell": {"Si": 28, "B": 24, "N": 54, "C": 8, "H": 10}, "density_g_per_cm3": 2.39, "median_gap_at_Γ_eV": {"r²SCAN+rVV10": 2.67, "rev-vdW-DF2": 2.27, "PBE0-D3(BJ)": 4.09, "r²SCAN": 2.69}}, "definitions": "A cell's energy of solution is that of moving one molecule or atom from the vacuum to the lowest site found in that cell, and is negative where it binds. The gas has to stay whole, with no new covalent bond, though it may bind to a metal's ion, and H₂O, NH₃, HF and H₂ to any cation. The potential relaxed it from dozens of starts in each cell, and r²SCAN+rVV10 from the lowest few of those. A real film also has rare sites that cells so small lack, which could hold the first of a gas more tightly. The gas's vibrations are harmonic, with the film held. One whose force constant is negative or under 0.05 eV/Å² is listed as soft, and is raised to that wherever it's used. The film's strain energy is that of its atoms as they stand, with the gas taken away, minus the relaxed film's. Two of the film's atoms count as bonded up to 0.33 Å beyond their covalent radii's sum, but not a metal to a metal, Si or Ge, nor two cations that only share an edge. A bond is listed as broken or made only if their distance also changes by more than 0.5 Å.", "cells_with_a_value": 5, "doubts": ["Some of these results are doubtful; see the notes after them."], "free_gas_in_r²SCAN+rVV10": {"bonds_Å": [1.017, 1.017, 1.018], "wavenumbers_per_cm": [1030, 1650, 1650, 3460, 3580, 3580]}, "median_energy_of_solution_eV": {"r²SCAN+rVV10": -1.41, "rev-vdW-DF2": -1.32, "PBE0-D3(BJ)": -1.44, "r²SCAN": -1.14}, "methods_with_dispersion_agree": {"on_the_sign": true, "spread_eV": 0.12, "as_a_percent_of_r²SCAN+rVV10's": 9}, "r²SCAN+rVV10's_median_with_the_gas's_zero-point_energy_eV": -1.25, "by_cell": {"cell 1": {"energy_above_the_free_gas_eV": {"r²SCAN+rVV10": -1.88, "rev-vdW-DF2": -1.7, "PBE0-D3(BJ)": -1.94, "r²SCAN": -1.61}, "r²SCAN+rVV10": {"zero-point_energy_above_the_free_gas's_eV": 0.15, "gas's_wavenumbers_per_cm": [220, 320, 420, 510, 880, 1000, 1360, 1590, 1590, 2780, 3240, 3470], "gas's_bonds_Å": [1.024, 1.033, 1.058], "nearest_contacts_Å": "H···N 1.75, N···Si 1.86, H···N 1.98, H···H 2.10, H···B 2.31, N···N 2.71", "gas's_Bader_charge": -0.04, "from_its_centre_to_the_untouched_film's_nearest_atom_Å": 2.45, "film's_largest_move_Å": "Si 0.53", "film's_strain_energy_eV": 0.68, "film's_bonds_changed": "none", "gas's_atoms_from_its_centre_Å": "N 0.04 -0.04 0.03; H 0.03 0.86 0.51; H 0.43 0.11 -0.91; H -0.96 -0.40 -0.02", "film's_atoms_within_4_Å_of_that_centre": "Si 1.13 -1.24 0.95; N 2.52 -0.19 1.09; N 0.24 -1.34 2.42; N -2.58 -1.05 -0.09; N 2.15 0.32 -1.86; C 1.07 -2.80 0.03; H -2.30 -1.95 -0.48; B -3.03 -0.04 -0.97; Si 3.33 0.01 -0.49; N -2.52 0.27 2.24; B 1.60 -2.70 -1.28; B -2.84 1.39 1.36; N -2.68 -0.15 -2.42; H 0.58 3.35 -1.39; B 0.59 -0.53 3.59; Si -3.16 -1.24 1.56; C -3.58 1.20 -0.10; Si 2.02 1.97 -2.55; Si -0.77 -2.76 2.62; Si 2.02 -0.82 -3.22; N 1.60 3.26 -1.40; N -2.30 -2.62 1.95"}}, "cell 2": {"energy_above_the_free_gas_eV": {"r²SCAN+rVV10": -1.41, "rev-vdW-DF2": -1.32, "PBE0-D3(BJ)": -1.38, "r²SCAN": -1.14}, "r²SCAN+rVV10": {"zero-point_energy_above_the_free_gas's_eV": 0.15, "gas's_wavenumbers_per_cm": [190, 270, 320, 330, 730, 760, 1320, 1620, 1650, 3340, 3430, 3460], "gas's_bonds_Å": [1.026, 1.027, 1.028], "nearest_contacts_Å": "N···Si 2.05, H···N 2.30, H···H 2.32, N···N 2.59, H···Si 2.66, N···N 2.73", "gas's_Bader_charge": 0.04, "from_its_centre_to_the_untouched_film's_nearest_atom_Å": 2.24, "film's_largest_move_Å": "Si 0.26", "film's_strain_energy_eV": 0.65, "film's_bonds_changed": "none", "gas's_atoms_from_its_centre_Å": "N 0.00 -0.06 0.03; H -0.93 0.08 -0.36; H 0.19 0.74 0.65; H 0.67 0.01 -0.75", "film's_atoms_within_4_Å_of_that_centre": "Si 0.11 -1.87 0.99; H -0.36 -1.95 -1.44; N -0.37 -2.54 -0.60; N 1.84 -1.35 1.59; N -1.16 -1.29 2.19; N 0.67 0.77 2.89; Si -0.91 0.23 3.01; Si 2.16 0.08 2.50; N -1.83 1.69 2.64; N -0.66 1.06 -3.55; H 3.11 -2.13 -0.03; H 3.52 1.12 0.86; N 2.05 1.30 -2.94; N 3.17 1.37 1.78; N 0.21 -3.55 1.65"}}, "cell 3": {"energy_above_the_free_gas_eV": {"r²SCAN+rVV10": -1.05, "rev-vdW-DF2": -0.94, "PBE0-D3(BJ)": -1.21, "r²SCAN": -0.77}, "r²SCAN+rVV10": {"zero-point_energy_above_the_free_gas's_eV": 0.2, "gas's_wavenumbers_per_cm": [270, 360, 480, 540, 900, 960, 1380, 1590, 1660, 3240, 3270, 3510], "gas's_bonds_Å": [1.02, 1.028, 1.033], "nearest_contacts_Å": "N···B 1.61, H···N 1.82, H···H 1.86, H···N 1.97, H···B 2.17, H···H 2.36", "gas's_Bader_charge": 0.0, "from_its_centre_to_the_untouched_film's_nearest_atom_Å": 1.95, "film's_largest_move_Å": "H 0.53", "film's_strain_energy_eV": 1.18, "film's_bonds_changed": "none", "gas's_atoms_from_its_centre_Å": "N 0.00 -0.05 0.04; H -0.72 -0.15 -0.69; H -0.13 0.85 0.50; H 0.92 -0.03 -0.40", "film's_atoms_within_4_Å_of_that_centre": "B -0.33 -1.25 1.06; N -1.79 -0.95 1.45; B -2.52 -0.15 0.52; N -0.31 -2.55 0.25; H 2.15 -1.25 -1.10; N 2.05 0.81 1.63; N 2.56 -0.32 -1.12; N -2.62 -0.68 -0.84; C 0.64 -1.39 2.45; H 0.83 -1.27 -2.47; B 1.67 -0.20 2.69; Si 3.18 0.50 0.32; N -3.01 1.12 0.87; H 0.09 2.96 1.56; H -2.96 -0.10 -1.60; B 0.02 -3.41 -0.81; N 3.04 2.19 -0.13; B -0.23 -3.50 1.34; Si 2.41 2.57 1.42; H -1.32 1.42 3.33; B 3.04 0.31 -2.37; N 1.32 -1.81 -3.17; N 0.98 3.43 1.72; B 1.46 -2.69 2.52; Si -2.20 -2.08 2.58"}}, "cell 4": {"energy_above_the_free_gas_eV": {"r²SCAN+rVV10": -1.22, "rev-vdW-DF2": -1.13, "PBE0-D3(BJ)": -1.44, "r²SCAN": -0.93}, "r²SCAN+rVV10": {"zero-point_energy_above_the_free_gas's_eV": 0.18, "gas's_wavenumbers_per_cm": [280, 310, 360, 620, 880, 1000, 1390, 1570, 1630, 3070, 3220, 3510], "gas's_bonds_Å": [1.018, 1.032, 1.043], "nearest_contacts_Å": "N···B 1.57, H···N 1.86, H···N 1.88, H···H 2.15, H···N 2.23, H···H 2.44", "gas's_Bader_charge": -0.03, "from_its_centre_to_the_untouched_film's_nearest_atom_Å": 1.88, "film's_largest_move_Å": "H 0.59", "film's_strain_energy_eV": 1.12, "film's_bonds_changed": "none", "gas's_atoms_from_its_centre_Å": "N 0.02 -0.02 -0.06; H 0.04 -0.82 0.56; H 0.63 0.69 0.40; H -0.95 0.34 -0.10", "film's_atoms_within_4_Å_of_that_centre": "B 0.62 -0.44 -1.45; N 0.33 -1.95 -1.58; H -0.62 -2.22 -1.32; N 0.10 0.56 -2.61; C 2.17 0.11 -1.60; N -1.96 1.73 -0.81; N -0.75 -0.46 2.62; N 2.40 1.11 0.84; H -1.50 2.41 -0.21; H 0.14 -0.01 2.88; B 2.92 0.77 -0.51; Si -1.12 1.84 -2.36; N 2.85 -1.58 0.19; B 2.74 -1.29 -1.31; Si -0.58 -2.17 2.54; Si 3.05 -0.39 1.51; B 1.72 0.97 -2.85; N 0.87 -2.91 1.74; H -3.24 0.21 1.53; N 1.37 3.49 -0.28; H -2.65 -1.70 2.11; N 0.35 3.20 2.00; B 0.29 3.76 0.60; B -1.00 2.89 2.42; N -2.10 -2.61 2.02; Si 2.66 2.88 0.73"}}, "cell 5": {"energy_above_the_free_gas_eV": {"r²SCAN+rVV10": -2.51, "rev-vdW-DF2": -2.36, "PBE0-D3(BJ)": -2.58, "r²SCAN": -2.24}, "r²SCAN+rVV10": {"zero-point_energy_above_the_free_gas's_eV": 0.15, "gas's_wavenumbers_per_cm": [170, 240, 380, 470, 800, 910, 1340, 1580, 1630, 2960, 3390, 3460], "gas's_bonds_Å": [1.026, 1.026, 1.053], "nearest_contacts_Å": "N···Si 1.88, H···N 2.07, H···H 2.18, H···B 2.51, H···N 2.54, H···N 2.60", "gas's_Bader_charge": 0.01, "from_its_centre_to_the_untouched_film's_nearest_atom_Å": 1.83, "film's_largest_move_Å": "N 1.43", "film's_strain_energy_eV": 0.51, "film's_bonds_changed": {"broken": {"Si–N": 1}, "made": {"B–N": 1}}, "gas's_atoms_from_its_centre_Å": "N -0.06 -0.03 0.00; H -0.17 0.96 -0.23; H 0.41 -0.11 0.91; H 0.56 -0.46 -0.73", "film's_atoms_within_4_Å_of_that_centre": "Si -1.65 -1.03 -0.17; H -0.87 0.36 2.61; C -1.61 -1.36 -1.88; N -1.35 -2.44 0.86; N 1.64 -1.40 -2.23; B -0.83 2.72 1.44; N -3.15 -0.31 0.41; N -2.08 2.33 0.75; N -1.19 -0.51 3.00; N 1.04 -2.15 2.39; Si 0.14 -3.18 1.27; N -0.49 2.23 2.76; N 1.45 -3.29 0.19; N 0.09 3.61 0.74; Si -3.24 1.12 1.37; B 2.75 -2.56 0.43; N 3.42 -1.64 -0.48; Si -1.34 -0.75 -3.52; B 1.19 -0.92 -3.55; B 3.07 -1.42 -1.90; N 0.18 0.08 -3.89; Si 0.00 -1.49 3.61"}}}, "notes_on_the_results": {"doubts": ["The gas broke up or bonded to the film in 60 of the learned potential's 920 relaxations to a site. Those runs are left out. Many starts force it into tight places, so that share isn't a likelihood. Such a reaction could hold it more tightly, or carry it through in another form.", "At cell 5's lowest site, the film has settled 0.14 eV below its first form, even with the gas taken out, so that energy counts from the settled film."]}, "run_times": ["r²SCAN+rVV10 relaxation and vibrations of the free gas, in VASP (4 atoms): 650 s on 16 vCPUs (Intel Xeon).", "single points in r²SCAN+rVV10, then rev-vdW-DF2, then r²SCAN, then PBE0-D3(BJ), in VASP, 18 runs (4 to 128 atoms): 165 to 1,935 s each on 16 vCPUs (AMD EPYC, Intel Xeon).", "r²SCAN+rVV10 relaxation of the film alone, in VASP, 10 runs (124 atoms): 172 to 469 s each on 16 vCPUs (AMD EPYC, Intel Xeon).", "the search for sites and paths with the learned potential PET-MAD-S 1.6, 5 runs (128 atoms): 10,406 to 10,982 s each on 16 vCPUs (AMD EPYC, Intel Xeon).", "r²SCAN+rVV10 relaxation of the gas at a site, in VASP, 11 runs (128 atoms): 168 to 356 s each on 16 vCPUs (AMD EPYC, Intel Xeon).", "r²SCAN+rVV10 search for the saddle at a top, in VASP, 41 runs (128 atoms): 253 to 2,008 s each on 16 vCPUs (AMD EPYC, Intel Xeon).", "r²SCAN+rVV10 relaxations from both sides of the highest top, in VASP, 7 runs (128 atoms): 724 to 1,887 s each on 16 vCPUs (AMD EPYC, Intel Xeon).", "single points in r²SCAN+rVV10, in VASP, 10 runs (124 atoms): 175 to 277 s each on 16 vCPUs (AMD EPYC, Intel Xeon).", "r²SCAN+rVV10 vibrations of the gas in the held film, in VASP, 10 runs (128 atoms): 937 to 2,016 s each on 16 vCPUs (AMD EPYC, Intel Xeon)."]}